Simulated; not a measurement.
{"step": "CCHCHCHC* → CHCHC* + CHC*", "face": "D0₂₃-ZrAl₃(110)", "about": "Part of a network of reactions for the thermal atomic layer deposition of ZrAl3 on itself. The slab was cut from the crystal at rev-vdW-DF2's lattice (a = 4.007, c = 17.296 Å), and is 8.6 Å thick, with its lowest 57% of atoms held and Al outermost. In rev-vdW-DF2 it had the lowest surface energy of 26 endings of 5 low-index faces that aren't polar, each in its smallest cell, at chemical potentials midway between those of the film's equilibria with its two neighbouring solids. In rev-vdW-DF2's tests of this slab with Cl, CO and an adatom, a finer k-mesh than the energies' moved an energy of adsorption by up to 0.03 eV (1.9%), a wider cell (where the site was the same) by 0.01 eV (0.7%), and more held layers by 0.05 eV (3.6%), where the percentages are of those energies' mean size. The film is taken to be this form of the crystal, though it may grow in another, or be amorphous.", "method": "Plane-wave PAW DFT in our DFT code. rev-vdW-DF2 made the structures and vibrations, from starts that learned potentials proposed, and r²SCAN+rVV10, optB88-vdW and RPBE are single points on those structures. optB88-vdW is close kin to rev-vdW-DF2, so their agreement shows little, and RPBE has no dispersion, so it binds large fragments too weakly. A star marks what is adsorbed. Each fragment is alone in its cell on a clean face, where a film that grows is crowded and rough. Energies are electronic, with no zero-point energy unless they say so. The slab is Al66Zr18, with its lowest 48 atoms held, in a cell of 1.47 nm² by 25 Å, with a dipole correction. Its k-mesh is 2×2 shifted for structures and 3×3 shifted for energies, which are extrapolated from a Gaussian smearing of 0.2 eV. Each energy had a search for lower electronic states. rev-vdW-DF2's also tested for a magnet, and the other methods have spin only where it found one. Wavenumbers are with the slab held still, so by the reduced mass the stretch of a bond to one of its atoms is too low, by up to about half where that atom is much the lighter. Reactants and products are each at their lowest found, and apart, from runs that aren't among those timed here. Atoms count as bonded within 1.22 times the sum of their covalent radii plus 0.1 Å, and hollows of different stacking aren't told apart.", "search": "The learned potential PET-MAD began 18 scans and 40 guesses with the bonds half made, and refined the lowest, which it also tried at 24 other places. Another learned potential climbed from 32 copies of the lowest tops. DFT tried 2 of the lowest paths, and a lower one may exist. Moves between sites and conformers are taken to be faster than the step. One calculator jumped between all these structures, which is the likely cause of any warning on its trajectory's energy.", "known_errors": ["Against 15 barriers of small molecules on Ru, Rh, Ir and NiAl, derived from measurements (three are those of functionals that match molecular beams, one of them RPBE), the mean absolute error was 0.41 eV (46% of the mean size) in rev-vdW-DF2, 0.50 (55%) in r²SCAN+rVV10, 0.35 (39%) in optB88-vdW and 0.16 (18%) in RPBE. On average rev-vdW-DF2 put the 7 from the gas 0.56 eV (77%) too low, the 5 splittings on the surface 0.29 eV (31%) too low and the 3 recombinations 0.28 eV (22%) too high. In rev-vdW-DF2, 29 differences between them of over 0.2 eV (0.87 on average) were 58% off, and 86% had the right sign. So rev-vdW-DF2 missed our pass mark (0.2 eV and 25%, with differences under 50% off and 85% right in sign). RPBE met it. Trends between faces are barely tested. No measured case had a halogen, a precursor or a large ligand, or was on Mo or a silicide.", "A random 162 steps were searched again on PET-MAD alone, about three times as hard and from another seed. In rev-vdW-DF2 its top was over 0.1 eV lower (about 14% of a typical barrier) in 24, and that much higher in 11. Only 10 of the lower ones were converged saddles that lead to the products, and those were at most 0.5 eV lower.", "As a test of the program alone, VASP made r²SCAN+rVV10 single points on the same structures for 1099 steps of smaller fragments without spin. Its barriers differed from our DFT code's by a mean 0.004 eV (0.6% of their mean size), and by at most 0.03."], "outcome": "The top is a saddle that was converged on DFT's forces, with a negative curvature along its mode. DFT relaxations from its two sides gave the structures before and after it. Those could stop at 0.05 eV/Å, so either may be a shelf and no true minimum.", "top_above_the_reactants_eV": {"rev-vdW-DF2": 1.16, "r²SCAN+rVV10": 1.34, "optB88-vdW": 1.24, "RPBE": 1.39, "range": "0.23 eV, 18% of their mean size (0.18 eV without RPBE)"}, "reaction_energy_eV": {"rev-vdW-DF2": 0.3, "r²SCAN+rVV10": 0.37, "optB88-vdW": 0.36, "RPBE": 0.44, "range": "0.14 eV, 38% of their mean size (0.07 eV without RPBE)", "signs": "agree"}, "rates": {"about": "By transition-state theory, at kT/h over the highest in free energy of the top and the two sides, with no tunnelling, diffusion or count of equivalent paths. Where two fragments meet, a constant is per site, and is to be multiplied by both coverages. The adsorbate's atoms vibrate harmonically on a rigid slab, with imaginary modes and those under 50 cm⁻¹ raised to that, which understates the entropy of what is loosely bound.", "°C": [200, 300, 400], "forward": {"rev-vdW-DF2_zero_point_change_to_the_top_eV": -0.13, "rev-vdW-DF2_prefactor_over_the_top_at_300_°C_per_s": "2.2e+12", "log10_rate_constant_per_s": {"rev-vdW-DF2": [1.2, 3.2, 4.6], "r²SCAN+rVV10": [-0.6, 1.7, 3.3], "optB88-vdW": [0.4, 2.6, 4.1], "RPBE": [-1.2, 1.2, 2.9], "range": [2.4, 2.0, 1.7], "range_without_RPBE": [1.8, 1.5, 1.3]}}, "backward": {"rev-vdW-DF2_zero_point_change_to_the_top_eV": -0.01, "rev-vdW-DF2_prefactor_over_the_top_at_300_°C_per_s": "6.5e+12", "log10_rate_constant_per_s": {"rev-vdW-DF2": [3.7, 5.3, 6.4], "r²SCAN+rVV10": [2.6, 4.4, 5.7], "optB88-vdW": [3.5, 5.2, 6.3], "RPBE": [2.8, 4.5, 5.8], "range": [1.1, 0.9, 0.7], "range_without_RPBE": [1.1, 0.9, 0.7]}}}, "in_rev-vdW-DF2": {"apart": {"CCHCHCHC*": "C to 2 Al and 1 Zr; C to 2 Al and 2 Zr", "CHC*": "C to 3 Al and 1 Zr; C to 2 Al", "CHCHC*": "C to 3 Al and 1 Zr; C to 1 Al; C to 2 Al"}, "along_the_path": {"before": {"eV_against_the_top_on_the_structures_mesh": -0.85, "parting_C4–C6_Å": 1.49, "bonded": "C to 3 Al and 1 Zr; C to 1 Al (×2); C to 1 Zr; C to 2 Al and 1 Zr"}, "top": {"eV_against_the_top_on_the_structures_mesh": 0.0, "parting_C4–C6_Å": 2.12, "bonded": "C to 3 Al and 1 Zr; C to 1 Al (×2); C to 1 Al and 1 Zr; C to 2 Al and 1 Zr"}, "after": {"eV_against_the_top_on_the_structures_mesh": -0.82, "parting_C4–C6_Å": 3.28, "bonded": "C to 3 Al and 1 Zr; C to 1 Al; C to 2 Al; C to 2 Al and 1 Zr (×2)"}}, "at_the_top": {"bonds_to_the_slab_Å": {"C1–Al(s)": [2.02, 2.12, 2.17], "C1–Zr(s)": [2.31], "C2–Al(s)": [2.33], "C4–Al(s)": [1.99], "C6–Al(s)": [2.28], "C6–Zr(s)": [2.46], "C8–Al(s)": [1.94, 2.05], "C8–Zr(s)": [2.39]}, "own_bonds_Å": {"C1–C2": 1.46, "C2–H3": 1.1, "C2–C4": 1.42, "C4–H5": 1.1, "C6–H7": 1.1, "C6–C8": 1.39}, "bader_charge_e": -4.74, "bader_charges_e": {"C1": -1.87, "C2": -0.22, "H3": 0.02, "C4": -0.65, "H5": 0.02, "C6": -0.55, "H7": 0.03, "C8": -1.53}, "work_function_eV": {"clean": 4.21, "with_it": 4.06}, "d_band_centre_of_the_bonded_atoms_when_clean_eV": 1.24, "largest_move_of_a_slab_atom_Å": 0.44, "wavenumbers_cm-1": "368i 196 239 279 311 379 401 419 433 448 489 641 741 763 881 990 1018 1152 1169 1235 1308 2917 2923 3006", "structure_Å": "C1 0.00 0.00 0.08; C2 0.70 0.15 1.36; H3 0.08 0.03 2.27; C4 2.06 0.53 1.54; H5 2.38 0.53 2.59; C6 2.67 2.47 0.96; H7 3.36 2.56 1.81; C8 1.82 3.50 0.58; Zr(s) -1.17 -1.26 -1.46; Al(s) 0.86 0.84 -1.55; Al(s) 1.16 -1.77 0.12; Al(s) -1.78 1.20 -0.19; Al(s) 3.38 0.50 0.06; Zr(s) 2.85 2.82 -1.47; Al(s) 0.04 3.36 -0.17; Al(s) 2.26 5.38 -0.11"}}, "run_times": ["a search for a fragment's poses with the learned potential PET-MAD (92 atoms): 710 s on 16 vCPUs (AMD EPYC).", "a search for a step's saddles with the learned potential PET-MAD (92 atoms): 623 s on 16 vCPUs (Intel Xeon).", "rev-vdW-DF2 search for a saddle and its ends in our DFT code, with the learned potential PET-MAD choosing the steps (92 atoms): 442 s on 16 vCPUs (AMD EPYC).", "rev-vdW-DF2 relaxation of a slab in our DFT code (84 atoms): 34 s on 16 vCPUs (Intel Xeon).", "rev-vdW-DF2 single point on a slab in our DFT code, with a search for lower electronic states, 3 runs (84 to 92 atoms): 63 to 272 s each on 16 vCPUs (AMD EPYC, Intel Xeon).", "r²SCAN+rVV10 single point on a slab in our DFT code, with a search for lower electronic states, 2 runs (84 to 92 atoms): 99 to 122 s each on 16 vCPUs (AMD EPYC).", "optB88-vdW single point on a slab in our DFT code, with a search for lower electronic states, 2 runs (84 to 92 atoms): 56 to 243 s each on 16 vCPUs (AMD EPYC, Intel Xeon).", "RPBE single point on a slab in our DFT code, with a search for lower electronic states, 2 runs (84 to 92 atoms): 31 to 35 s each on 16 vCPUs (AMD EPYC).", "searches for saddles and their ends with a learned potential, and not DFT (92 atoms): 12 s on one shared H100.", "rev-vdW-DF2 force constants of an adsorbate by finite differences in our DFT code, 2 runs (92 atoms): 389 to 959 s each on 16 vCPUs (AMD EPYC, Intel Xeon)."]}